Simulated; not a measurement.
{"formula": "CuZn2InSe4", "space_group": "I-42m", "property": "Pockels effect", "method": {"name": "r²SCAN perturbation theory for χ⁽²⁾, the Raman tensors, the Born charges and the vibrations at Γ, in a clamped cell at 0 K and at low optical frequency", "program": "The DFT code, with our own scripts for combining those by Veithen, Gonze and Ghosez's formula", "known_error": "In our tests on three crystals whose gaps in r²SCAN are under 1.5 eV, CdSe's r was 0.9 times the measured one, GaAs's 1.4 times, and CuCl's had the wrong sign."}, "notes": ["r is in Voigt's notation, with x, y and z along a, b and c. Symmetry gives the entries that aren't listed, and all change sign in the inverted crystal.", "Each largest value is over all polarisations of the light and directions of the field. The field's sense, which isn't given, is the one that makes r positive, and its parts' signs follow that.", "A field E changes the refractive index n by −n³rE/2.", "Where copper's 3d shell is filled, it lies too high in r²SCAN, which tends to make the gap far too narrow, so the electrons' response may be several times too large.", "A direction in square brackets is a lattice vector's.", "The remaining notes are on the crystal's structure and ground state.", "r²SCAN puts Cu's and Ag's filled d levels too high, so such a compound's gap is typically 0.6 to 1.1 eV too narrow, and can close."], "structure": {"cell": {"a": 5.734, "c": 11.498}, "sites": [["Cu", "2a", 0, 0, 0], ["Zn", "4d", 0, 0.5, 0.25], ["In", "2b", 0, 0, 0.5], ["Se", "8i", 0.2356, 0.2356, 0.1284]], "relaxed_in": "r²SCAN", "starting_structure": "a calculated one from the Materials Project"}, "values": {"largest_r_pm_per_V": 2.62, "largest_n3r_pm_per_V": 61.2, "largest_n3r_over_the_permittivity_along_the_field_pm_per_V": 5.48, "of_the_largest_r": {"light_polarised": "at θ = 66° from z and φ = 45° from x", "field": "along [111]", "electrons_part_pm_per_V": 1.85, "ions_part_pm_per_V": 0.77, "clamped_permittivity_along_the_field": 11.2, "vibrations_that_give_most": [{"frequency_cm-1": 166, "part_pm_per_V": 0.61, "kinetic_energy": "48% on Cu, 20% on In, 16% on Se and 15% on Zn"}, {"frequency_cm-1": 220, "part_pm_per_V": -0.36, "kinetic_energy": "69% on Se and 25% on In"}, {"frequency_cm-1": 198, "part_pm_per_V": 0.28, "kinetic_energy": "62% on Zn and 36% on Se"}]}, "r_pm_per_V": {"r63": -2.57, "r41": -2.02}, "electrons_parts_pm_per_V": {"r63": -1.65, "r41": -1.71}, "ions_parts_pm_per_V": {"r63": -0.92, "r41": -0.32}, "refractive_indices_for_light_polarised": {"across c": 2.866, "along c": 2.817}}, "ground_state": {"method": "r²SCAN", "program": "dft", "energy_above_hull_meV_per_atom": 5, "magnetic_order": "none"}, "notes_on_the_results": {"notes": ["The electrons' response keeps r²SCAN's own gap, which is about 0.7 eV on its k-mesh, though a mesh can miss the band edges. The cell is clamped, as above its acoustic resonances, so the part that a piezoelectric strain adds is left out.", "The product n³r is largest for about the same light and field as r.", "The ratio of n³r to the clamped permittivity along the field is largest for about the same light and field as r."]}, "run_times": {"this_property": ["r²SCAN DFPT Raman tensors and χ⁽²⁾ with their ground state (8 atoms, 4×4×4 k-mesh, 1,200-point k-mesh for the field's response in a reduced basis): 1.7 h on 16 vCPUs (AMD EPYC).", "r²SCAN DFPT Γ-point phonons, permittivity and Born charges with their ground state (8 atoms, 200 k-points, 2,880-point k-mesh for the field's response in a reduced basis): 23 min on 32 vCPUs (AMD EPYC).", "Together these used 39 vCPU-hours."]}}